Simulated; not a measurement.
{"material": "amorphous Si₀.₉Ga₀.₁O₁.₄₂N₀.₃₅ on 4H-SiC", "family": "amorphous insulators on GaN and silicon carbide", "design": {"channel": "4H-SiC", "host": "Si", "guest": "Ga", "share": 0.1, "nitrogen": 0.2}, "what": "one cell of amorphous Si₀.₉Ga₀.₁O₁.₄₂N₀.₃₅", "formula": "Ga4N16O60Si39", "method": "Quenched from the melt with the learned potential PET-MAD, which also gave the vibrations, and relaxed with its cell in r²SCAN (our DFT code). The gap with vibrations is from one snapshot, so its difference from the gap at rest is noisy. A gap is at Γ. It passes over one filled level for every 20 anions, and up to as many empty ones that are spread over fewer than ten atoms. The optical permittivity is from r²SCAN in VASP.", "check_against_measurements": {"summary": "Barriers for holes were compared with 18 photoemission values from three groups, mostly of simple oxides on GaN. A change of insulator within one group's values was 0.63 eV off, against 1.03 eV for predicting no change, but among the metal oxides alone it was hardly better than predicting no change. Barriers for electrons failed the same check (1.6 eV off, no better than no change), and oxynitrides, the interface's own dipole and the other properties are unchecked.", "properties": {"barrier for holes": {"bar": "missed, with an error in a change of 0.63 eV, where 0.5 was allowed and predicting no change gives 1.03", "least_change_taken_as_resolved": "0.65 eV"}}, "failed": {"barrier for electrons": "an error in a change of 1.63 eV, against a bar of 0.50 and 1.60 for predicting no change"}}, "known_limit": "Against 12 measured cases on GaN and SiC, ten of this method's conduction edges were within about 0.8 eV, as often high as low. MgO's was about 3 eV too low, and that of an oxide of Al and Ti 1.5 eV too high. So a change in the barrier for electrons between insulators was no better than predicting none.", "caveats": ["By our own rule, a cell is partly crystallised if its cations' strongest Bragg peak is over half a perfect crystal's. Glassy ones have 0.15 to 0.4 of it, and some lie between.", "The hybrid's gaps of these glasses can miss those of real films by about 2 eV either way. Silica's is 9.9 eV against a measured 8.9 (Afanas'ev and Stesmans, 2000), and MgO's barriers on GaN are 2.3 eV for holes and 0.1 for electrons, against a measured 1.2 and 2.8 (Supardan and colleagues, 2019)."], "quench_ps": 13.8, "partly_crystallised": false, "density_g_cm3": 2.399, "optical_permittivity_zz": 2.417, "gap_ev": {"r2scan": 4.918, "hse06": 5.829, "dielectric_dependent_pbe0": 8.177, "dielectric_dependent_pbe0_with_vibrations": 8.03}, "cations": {"Ga": {"anions_around": 3.5, "median_bond_angstrom": 1.84}, "Si": {"anions_around": 3.974, "median_bond_angstrom": 1.634}}, "largest_force_left_ev_angstrom": 0.033, "structure_from_learned_potential": {"lattice_angstrom": [[12.12, 0.0, 0.0], [0.0, 12.12, 0.0], [0.0, 0.0, 12.12]], "sites_fractional": [["N", 0.9778, 0.2627, 0.1469], ["O", 0.1824, 0.3699, 0.818], ["N", 0.8663, 0.8731, 0.0382], ["O", 0.6206, 0.4363, 0.1058], ["N", 0.1454, 0.4508, 0.3771], ["O", 0.4552, 0.1693, 0.5913], ["O", 0.6408, 0.7574, 0.6742], ["Si", 0.0753, 0.2908, 0.814], ["O", 0.6525, 0.5169, 0.3001], ["O", 0.7938, 0.6884, 0.3572], ["O", 0.1117, 0.1623, 0.8116], ["N", 0.8263, 0.6703, 0.584], ["O", 0.0114, 0.693, 0.7349], ["N", 0.5482, 0.7385, 0.0243], ["Si", 0.8823, 0.7087, 0.7113], ["O", 0.1985, 0.6582, 0.3279], ["Si", 0.7139, 0.5096, 0.0459], ["Si", 0.5139, 0.8111, 0.9027], ["O", 0.3155, 0.4964, 0.2289], ["O", 0.4126, 0.6757, 0.1852], ["N", 0.1119, 0.8789, 0.3285], ["Si", 0.4037, 0.2648, 0.3005], ["Si", 0.3738, 0.1693, 0.698], ["Si", 0.2926, 0.3999, 0.7524], ["Si", 0.0182, 0.1846, 0.2552], ["O", 0.0093, 0.5821, 0.1043], ["Si", 0.5136, 0.7611, 0.1601], ["O", 0.1264, 0.2739, 0.5152], ["O", 0.5546, 0.0123, 0.484], ["Si", 0.1205, 0.9586, 0.208], ["Si", 0.115, 0.5389, 0.0327], ["Si", 0.9959, 0.8927, 0.9975], ["O", 0.1342, 0.9498, 0.5422], ["O", 0.4224, 0.0994, 0.8024], ["Si", 0.4488, 0.0931, 0.4801], ["O", 0.3427, 0.2288, 0.1864], ["Ga", 0.2819, 0.8631, 0.8117], ["O", 0.1448, 0.5831, 0.553], ["O", 0.3692, 0.2923, 0.7486], ["N", 0.7709, 0.6098, 0.1327], ["Si", 0.681, 0.9934, 0.5206], ["O", 0.6863, 0.9741, 0.6557], ["Si", 0.6833, 0.6562, 0.596], ["N", 0.617, 0.7386, 0.2515], ["O", 0.8311, 0.8307, 0.7443], ["Ga", 0.6368, 0.7762, 0.3968], ["O", 0.8359, 0.4563, 0.0247], ["O", 0.961, 0.0203, 0.4435], ["N", 0.6405, 0.5483, 0.9249], ["Si", 0.3744, 0.0342, 0.9076], ["Si", 0.2532, 0.5353, 0.3409], ["O", 0.336, 0.0215, 0.4849], ["Si", 0.1785, 0.3134, 0.397], ["Ga", 0.7554, 0.8638, 0.955], ["O", 0.1341, 0.4088, 0.0567], ["O", 0.3351, 0.5496, 0.4469], ["N", 0.2331, 0.7174, 0.8194], ["O", 0.2585, 0.1129, 0.6565], ["Si", 0.3446, 0.6381, 0.7806], ["O", 0.0356, 0.0572, 0.2262], ["O", 0.2281, 0.6027, 0.0667], ["Si", 0.2829, 0.1352, 0.1115], ["Si", 0.1291, 0.0901, 0.9218], ["O", 0.4983, 0.3556, 0.2738], ["O", 0.3002, 0.9028, 0.6703], ["O", 0.3457, 0.6387, 0.6454], ["O", 0.7076, 0.3041, 0.2526], ["Si", 0.0956, 0.6957, 0.8447], ["Si", 0.6992, 0.8645, 0.729], ["O", 0.463, 0.8873, 0.1691], ["O", 0.9597, 0.8116, 0.4771], ["O", 0.7599, 0.0919, 0.4813], ["O", 0.2763, 0.4345, 0.6248], ["O", 0.2368, 0.0082, 0.8892], ["Si", 0.2528, 0.9948, 0.5876], ["O", 0.0855, 0.5769, 0.9067], ["Si", 0.3381, 0.9036, 0.2146], ["O", 0.9786, 0.426, 0.5261], ["Si", 0.8859, 0.1313, 0.4534], ["O", 0.3806, 0.1018, 0.021], ["O", 0.8182, 0.6266, 0.8054], ["Si", 0.0687, 0.2891, 0.0476], ["O", 0.343, 0.5075, 0.8156], ["O", 0.8911, 0.4615, 0.2458], ["O", 0.6114, 0.6573, 0.4875], ["Si", 0.2765, 0.555, 0.5669], ["O", 0.0073, 0.3023, 0.9275], ["Si", 0.217, 0.7865, 0.3068], ["O", 0.0238, 0.0113, 0.9361], ["N", 0.4099, 0.9, 0.8995], ["Si", 0.5133, 0.6151, 0.9579], ["N", 0.9112, 0.2076, 0.3418], ["Si", 0.0085, 0.3041, 0.5746], ["O", 0.1371, 0.2278, 0.3043], ["O", 0.457, 0.1596, 0.3646], ["N", 0.4665, 0.6843, 0.8421], ["N", 0.1662, 0.1759, 0.0335], ["O", 0.9212, 0.2057, 0.5599], ["O", 0.3335, 0.8509, 0.343], ["O", 0.3124, 0.312, 0.3876], ["Si", 0.8915, 0.5281, 0.1328], ["Si", 0.0593, 0.5165, 0.4695], ["Si", 0.0425, 0.9161, 0.4476], ["Si", 0.7118, 0.6312, 0.2583], ["O", 0.7159, 0.8778, 0.4645], ["Ga", 0.8561, 0.3137, 0.2427], ["O", 0.0092, 0.3239, 0.7058], ["N", 0.641, 0.8644, 0.859], ["Si", 0.6195, 0.3999, 0.2383], ["O", 0.2466, 0.8088, 0.1751], ["O", 0.0491, 0.7987, 0.9143], ["O", 0.074, 0.8919, 0.1041], ["Si", 0.8903, 0.6985, 0.4565], ["Si", 0.3447, 0.5773, 0.1257], ["O", 0.6545, 0.5499, 0.6843], ["N", 0.2562, 0.0162, 0.1869], ["Si", 0.6987, 0.5746, 0.805], ["O", 0.9785, 0.6079, 0.4186], ["O", 0.4308, 0.5374, 0.0283]]}, "structure_after_r2scan": {"lattice_angstrom": [[11.865, -0.388, -0.078], [-0.388, 12.19, -0.016], [-0.078, -0.016, 12.256]], "sites_fractional": [["N", 0.9776, 0.2545, 0.1387], ["O", 0.1898, 0.3523, 0.8092], ["N", 0.8659, 0.8382, 0.0388], ["O", 0.6138, 0.4372, 0.1074], ["N", 0.1423, 0.4517, 0.3805], ["O", 0.4641, 0.1724, 0.5973], ["O", 0.6373, 0.7619, 0.6699], ["Si", 0.0761, 0.2729, 0.8097], ["O", 0.659, 0.5189, 0.2998], ["O", 0.797, 0.6888, 0.3605], ["O", 0.104, 0.1451, 0.8142], ["N", 0.8192, 0.6688, 0.5865], ["O", 0.0106, 0.6974, 0.7342], ["N", 0.5599, 0.7547, 0.0231], ["Si", 0.8801, 0.7149, 0.7099], ["O", 0.1976, 0.6649, 0.3403], ["Si", 0.7098, 0.5111, 0.0458], ["Si", 0.5179, 0.8218, 0.9], ["O", 0.3092, 0.5099, 0.2314], ["O", 0.4141, 0.6891, 0.1818], ["N", 0.1141, 0.8826, 0.3339], ["Si", 0.4032, 0.2669, 0.3074], ["Si", 0.3831, 0.1786, 0.7028], ["Si", 0.3013, 0.3995, 0.7495], ["Si", 0.0162, 0.1792, 0.247], ["O", 0.0142, 0.5807, 0.0954], ["Si", 0.5231, 0.7725, 0.1582], ["O", 0.1277, 0.272, 0.513], ["O", 0.5405, 0.0092, 0.4894], ["Si", 0.1221, 0.9568, 0.2106], ["Si", 0.1157, 0.5364, 0.0233], ["Si", 0.997, 0.8744, 0.003], ["O", 0.1184, 0.9672, 0.547], ["O", 0.4259, 0.1106, 0.8082], ["Si", 0.4458, 0.0977, 0.4862], ["O", 0.3448, 0.2297, 0.1911], ["Ga", 0.2817, 0.8659, 0.8111], ["O", 0.1477, 0.5752, 0.5598], ["O", 0.3884, 0.3038, 0.7478], ["N", 0.7775, 0.6075, 0.1342], ["Si", 0.6703, 0.9893, 0.5169], ["O", 0.6907, 0.9773, 0.6497], ["Si", 0.6722, 0.6569, 0.5983], ["N", 0.6248, 0.7386, 0.2479], ["O", 0.8375, 0.838, 0.7354], ["Ga", 0.6292, 0.7635, 0.396], ["O", 0.829, 0.4563, 0.0213], ["O", 0.9473, 0.0093, 0.4273], ["N", 0.636, 0.5555, 0.9295], ["Si", 0.3791, 0.0397, 0.9106], ["Si", 0.251, 0.544, 0.3447], ["O", 0.3228, 0.033, 0.4904], ["Si", 0.1769, 0.3164, 0.3961], ["Ga", 0.7514, 0.8493, 0.9578], ["O", 0.1351, 0.4084, 0.0478], ["O", 0.3386, 0.5571, 0.4485], ["N", 0.2354, 0.7174, 0.8158], ["O", 0.2591, 0.1261, 0.6632], ["Si", 0.3456, 0.6411, 0.7811], ["O", 0.0394, 0.0542, 0.2202], ["O", 0.2311, 0.6066, 0.0586], ["Si", 0.2879, 0.1351, 0.1114], ["Si", 0.1284, 0.0807, 0.9258], ["O", 0.4995, 0.3612, 0.2816], ["O", 0.2852, 0.9151, 0.674], ["O", 0.3529, 0.6421, 0.6478], ["O", 0.7062, 0.3066, 0.2462], ["Si", 0.096, 0.6919, 0.843], ["Si", 0.7041, 0.87, 0.7237], ["O", 0.4724, 0.8953, 0.171], ["O", 0.9639, 0.8059, 0.483], ["O", 0.7479, 0.087, 0.4648], ["O", 0.2859, 0.4342, 0.6232], ["O", 0.2382, 0.0065, 0.8947], ["Si", 0.2421, 0.0085, 0.5949], ["O", 0.0837, 0.5697, 0.8979], ["Si", 0.3449, 0.9068, 0.2157], ["O", 0.9761, 0.4126, 0.5297], ["Si", 0.8791, 0.1207, 0.4389], ["O", 0.3881, 0.1069, 0.0236], ["O", 0.8122, 0.638, 0.806], ["Si", 0.0714, 0.2834, 0.0415], ["O", 0.3412, 0.5113, 0.8162], ["O", 0.9015, 0.4554, 0.237], ["O", 0.6004, 0.649, 0.4889], ["Si", 0.2828, 0.5549, 0.5687], ["O", 0.0093, 0.2892, 0.9214], ["Si", 0.2186, 0.7928, 0.3144], ["O", 0.022, 0.9959, 0.9454], ["N", 0.4149, 0.9082, 0.8975], ["Si", 0.5158, 0.6267, 0.9615], ["N", 0.9053, 0.1969, 0.3286], ["Si", 0.0079, 0.2917, 0.5718], ["O", 0.1344, 0.2312, 0.3019], ["O", 0.4558, 0.166, 0.3733], ["N", 0.4684, 0.6919, 0.847], ["N", 0.1702, 0.1734, 0.0319], ["O", 0.9197, 0.1901, 0.5475], ["O", 0.3418, 0.8612, 0.3453], ["O", 0.3132, 0.3175, 0.3892], ["Si", 0.8934, 0.5257, 0.1288], ["Si", 0.0567, 0.5095, 0.4756], ["Si", 0.0374, 0.9182, 0.4469], ["Si", 0.7184, 0.6347, 0.2557], ["O", 0.6996, 0.8742, 0.4646], ["Ga", 0.8579, 0.3077, 0.2337], ["O", 0.0073, 0.3006, 0.7025], ["N", 0.6477, 0.8731, 0.8522], ["Si", 0.622, 0.4022, 0.2379], ["O", 0.2467, 0.8082, 0.1833], ["O", 0.0584, 0.7896, 0.9205], ["O", 0.0727, 0.8812, 0.1123], ["Si", 0.8895, 0.6916, 0.4631], ["Si", 0.344, 0.586, 0.1268], ["O", 0.6386, 0.5552, 0.6898], ["N", 0.2621, 0.0146, 0.1846], ["Si", 0.6895, 0.5809, 0.8079], ["O", 0.9731, 0.5986, 0.4324], ["O", 0.4337, 0.5477, 0.0351]]}, "run_times": ["r²SCAN and HSE06 on the channel's crystal in our DFT code (8 atoms): 8 s on 16 vCPUs (Intel Xeon).", "melt, quench and vibrations of the glass with PET-MAD, 6 runs (119 atoms): 2,761 to 3,071 s each on 4 vCPUs (AMD EPYC).", "r²SCAN relaxation of the glass in our DFT code, 5 runs (119 atoms): 201 to 391 s each on 16 vCPUs (Intel Xeon).", "levels of the glass in our DFT code, once with HSE06 and twice with dielectric-dependent PBE0, 5 runs (119 atoms): 186 to 902 s each on 16 vCPUs (AMD EPYC, Intel Xeon).", "r²SCAN relaxation of the glass in our DFT code, with no result: 1,004 s on 16 vCPUs (Intel Xeon).", "melt and quench of the insulator on the channel with PET-MAD, 10 runs (290 atoms): 776 to 1,703 s each on 16 vCPUs (AMD EPYC, Intel Xeon).", "r²SCAN relaxation of the stack in our DFT code, 10 runs (386 atoms): 188 to 549 s each on 16 vCPUs (Intel Xeon)."]}